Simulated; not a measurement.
{"formula": "CaCuN", "space_group": "P4_2/mmc", "property": "point defect", "of": {"defect": "Li on Ca's site"}, "method": {"name": "HSE06 supercell at one k-point, with the atoms held where r²SCAN left them after a search in PBEsol, and corrected for its size", "program": "VASP 6.6.1, with our DFT code for the band gap and the permittivities, and pydefect 0.10.1 for the correction"}, "notes": ["Charges from +1 to −1 were calculated, in a supercell of 48 atoms whose images lie 10.0 Å apart. There, at one mean-value k-point, away from Γ, VASP relaxed eight defect structures with PBEsol, and then, with r²SCAN, the best at each charge that the defect held. A relaxation stops, often at its first step in the second functional, once it is predicted to gain under 4 meV more in the first or 8 meV in the second, and that gain is counted. One that runs out of steps may have up to 50 meV left. The size correction (after Kumagai and Oba) uses a static permittivity of 12.2 to 17.6 by axis, from our DFT code's perturbation theory with r²SCAN. That functional gives this crystal a direct gap of only 0.51 eV, so the permittivity is a rough one, from a coarse k-mesh that avoids the points of high symmetry.", "Only the nearest neighbours are listed, so longer bonds may be left out."], "caution": "Some of these results are doubtful; see the notes after them.", "values": {"host_band_gap_eV": 1.38, "stable_charges": [0, -1], "transition_levels": [{"charges": "0/-1", "above_valence_band_eV": null, "below_conduction_band_eV": null}]}, "structure": {"cell": {"a": 3.667, "c": 6.755}, "sites": [["Ca", "2e", 0, 0, 0.25], ["Cu", "2b", 0.5, 0.5, 0], ["N", "2c", 0, 0.5, 0]], "relaxed_in": "r²SCAN", "starting_structure": "a calculated one from the Alexandria database"}, "ground_state": {"method": "r²SCAN", "program": "our DFT code", "energy_above_hull_meV_per_atom": 0, "magnetic_order": "none"}, "notes_on_the_results": {"notes": ["VASP then ran HSE06 on two of the defect's structures and on the perfect cell, with the atoms held. Those are the states that were stable in r²SCAN or might become so, and the hybrid hasn't tested any other charge. The valence-band top is the perfect cell's highest level, moved by r²SCAN's step from its k-point to the true top, and the gap of 1.4 eV is HSE06's by our DFT code.", "A carrier that is widely spread in r²SCAN isn't shown to be localised in the hybrid. In so small a cell its exchange with itself and the size correction then make its level too deep, so that isn't settled. In our tests such acceptors came out 0.15 to 0.35 eV deeper than measured.", "As the Fermi level rises through the gap, the defect's charge goes from 0 to −1. (0/−1) isn't settled, and came out 0.20 eV above the valence-band top and 1.19 eV below the conduction-band bottom. No positive state was found to be stable in the gap.", "Counting from the valence-band top, the study from r²SCAN's energies, in the same gap, has (0/−1) shallow, about 0.078 eV from the valence-band top by a hydrogen-like model.", "At a charge of −1, it has 4 N at 2.52 to 2.58 Å and 5 Cu at 3.03 to 3.06 Å, where Ca had 4 N at 2.49 Å and 5 Cu at 3.09 Å. At a charge of 0, with one unpaired electron and 68% of the atoms' spin on four N and two Cu, it has 4 N at 2.51 to 2.56 Å and 5 Cu at 3.05 Å, where Ca had 4 N at 2.49 Å and 5 Cu at 3.09 Å.", "The remaining notes are on the crystal's structure and ground state.", "In r²SCAN, a gap as narrow as this crystal's is often half the real one, or less."], "on_the_method": {"known_error": "Only two deep acceptors' levels were checked, which were 0.06 and 0.13 eV deeper than measured."}}, "run_times": {"this_property": ["Our DFT code, r²SCAN single point (6 atoms, 100 k-points): 5 s on 4 vCPUs (Intel Xeon).", "Our DFT code, HSE06 single point with band energies (6 atoms, 216 k-points, bands at 2 k-points): 54 s on 16 vCPUs (Intel Xeon).", "Our DFT code, r²SCAN single point with band energies (6 atoms, 216 k-points, bands at 4 k-points): 5 s on 4 vCPUs (Intel Xeon).", "Our DFT code, r²SCAN DFPT permittivity and Born charges with their ground state (6 atoms, 108 k-points): 2.1 min on 4 vCPUs (Intel Xeon).", "Our DFT code, r²SCAN DFPT Γ-point phonons with their ground state (6 atoms, 108 k-points): 4.4 min on 4 vCPUs (Intel Xeon).", "pydefect, finite-size charge corrections, 9 runs: 2 to 3 s each on 4 vCPUs (AMD EPYC), summing to 21 s.", "Its runs, timed or not, include those on the perfect crystal, and the semilocal search for the defect's structures."]}}